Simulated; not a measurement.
{"material": "amorphous SiO₂/largely crystalline HfO₂ with an oxide layer of Pm, at 10.9×10¹⁴ cations/cm²", "family": "thinner and thicker dipole layers between amorphous silica and largely crystalline hafnia", "design": {"dopant": "Pm", "codopant": null, "share": 50, "cations": 12}, "added_cations_1e14_per_cm2": {"Pm": 10.88}, "method": "Learned potentials made this structure. NEP89 quenched the two films, and PET-MAD relaxed them, and then, with every mass set to 25 u, melted the middle of the stack at 5000 K, held it at 3200 K for 4.5 ps, cooled it to 1400 K in 9 ps and then to 100 K, and relaxed it. r²SCAN in our DFT code at 500 eV (PAW, Γ point, dipole correction) then relaxed it for up to 12 steps, towards 0.12 eV/Å. Atoms tagged 0 stayed where the potentials put them, and those tagged 2 moved as one body. The undoped stacks' and crystalline oxides' values were calculated beforehand in our DFT code, with the same PAW files. A threshold shift is the vacuum step of a blank, which is the same stack with a layer of HfO₂, less this stack's. The learned potential is poor for open 4f shells, so it melted La in place of Pm, and only the DFT relaxation tells the two apart. There Pm is trivalent, with its 4f electrons held in the core, so their levels are left out of the gap. The blank's layer has as many cations as this one. What HSE06 adds to the blank is taken from a blank with eight. No cell was tested for whether bonds still join the silica to the hafnia.", "check_against_measurements": "At this dose the method failed its check. With La, Al and Y, mean shifts from the blank were 0.37 V off, where predicting no shift gives 0.29, though the three came out in the measured order. From the stack with no layer, which wasn't the check's zero, they were 0.20 V off. The measured values were interpolated or scaled from other doses, and the other elements and quantities are unchecked at this one. No measured shift was compared for Pm.", "limits": "There is no silicon channel, gate metal or fixed charge, and the layer was put at the interface by hand. The potentials have no explicit long-range electrostatics. PET-MAD's energies favour large dipoles more than r²SCAN's do, so it probably exaggerates differences between layers. The slab's free faces can set its gap. The melt's height is fixed by an assumed volume for each oxide, which the added thickness mostly repeats.", "note": "This is one small glass. Its step scatters from glass to glass by 0.6 to 1.2 V, depending on the layer, so only the mean of many is a prediction. A state's shares are as our DFT code divides it among the atoms, and another division would give other shares.", "caution": "Some of these results are doubtful; see the notes after them.", "zero_of_the_shifts": "The blank only adds HfO₂ to HfO₂, which should shift nothing, yet its vacuum step lies 0.41 ± 0.05 V from that of the stack with no layer, for an unknown cause. So the zero of these shifts is unsure by about that much, and those from the blank were mostly more negative than the measured ones.", "threshold_shift_of_all_cells_V": {"mean": -0.833, "standard_error": 0.078, "cells": 128, "mean_from_the_stack_with_no_layer": -0.423}, "r2SCAN": {"vacuum_step_hafnia_less_silica_eV": -0.759, "slab_gap_eV": 4.534, "highest_filled_state_shares": {"O": 0.95, "Si": 0.0, "Hf": 0.04, "Pm": 0.0}, "lowest_empty_state_shares": {"O": 0.51, "Si": 0.05, "Hf": 0.09, "Pm": 0.35}, "threshold_shift_V": -0.497, "largest_force_left_eV_per_angstrom": 0.781, "dopants": {"Pm": {"effective_coordination_number": 5.64, "oxygen_bond_angstrom": 2.384, "share_of_its_oxygens_on_Si": 0.59, "share_of_its_oxygens_on_Hf": 0.39}}, "Si_O_Si_bridges": 38, "oxygens_on_one_Si": 20, "O_O_bonds": 0}, "HSE06_on_that_structure": {"vacuum_step_hafnia_less_silica_eV": -0.828, "slab_gap_eV": 5.585}, "structure_from_the_learned_potentials": {"cell_angstrom": [10.5, 10.5, 31.0], "elements": "O Si Si O O Si Si O O Si O O Si O O O O O Si O O O O O O O O O Si O O Si O O O Si Si O O O Si O O O Si O O Si O O Si Si Si O Si O O O O Si O O Si Si Si O Si Si O O O O Hf Hf O Hf Hf O O O Hf Hf O O O O O O O O O O Hf O O O Hf Hf Hf O O O O O O Hf O Hf O O O O O O O O O Hf Hf Hf O O O Hf O O O Hf O O Hf Hf Hf O O Hf O O Hf O O Hf O Hf O Pm Pm O O O O O O O Pm O Pm O O O Pm Pm O Pm Pm O Pm Pm O O Pm O Pm O", "tags": "100010111110100100110000101010101110111100001000010111000110101000100110121112112212122212122221121221112221121211222221211111121211212222111122111111111111111111111111111111", "positions_angstrom": [[10.273, 10.437, 10.15], [2.773, 7.508, 6.168], [5.548, 6.995, 6.972], [3.584, 1.217, 7.913], [4.622, 9.402, 12.188], [3.217, 6.475, 8.678], [10.01, 5.171, 10.747], [7.21, 3.525, 15.884], [3.076, 0.309, 10.406], [3.124, 9.953, 11.794], [7.641, 2.62, 9.291], [2.497, 7.604, 7.767], [6.97, 5.166, 11.812], [8.548, 8.969, 6.01], [0.393, 4.509, 6.746], [2.498, 0.326, 12.981], [6.854, 7.806, 7.484], [10.115, 5.268, 9.11], [4.258, 0.694, 9.3], [5.12, 9.851, 9.225], [9.142, 8.653, 8.58], [6.147, 5.694, 6.21], [2.276, 0.732, 5.78], [8.913, 0.657, 7.547], [0.051, 3.914, 11.552], [10.33, 0.14, 5.403], [7.041, 1.715, 14.118], [8.212, 4.478, 7.454], [1.604, 7.434, 10.811], [4.796, 1.503, 5.63], [8.483, 5.532, 11.235], [2.027, 4.667, 6.7], [2.956, 6.71, 10.252], [1.027, 2.607, 16.616], [5.066, 2.018, 9.905], [0.05, 9.358, 9.001], [6.096, 3.202, 9.48], [8.7, 8.97, 16.382], [8.387, 8.924, 11.536], [1.8, 3.659, 14.257], [6.69, 4.342, 6.911], [7.545, 0.778, 5.287], [4.416, 7.71, 6.016], [2.776, 3.269, 6.29], [8.89, 10.37, 11.084], [5.593, 3.934, 8.053], [2.401, 5.958, 5.732], [9.656, 5.201, 7.562], [9.346, 6.672, 6.951], [9.146, 0.926, 12.221], [8.824, 0.057, 6.015], [7.614, 3.222, 14.329], [2.282, 3.123, 15.713], [0.866, 8.14, 9.614], [1.202, 10.078, 6.108], [2.55, 5.073, 8.188], [4.798, 6.534, 8.332], [6.135, 6.534, 12.013], [6.199, 4.288, 10.664], [6.364, 1.635, 6.044], [7.058, 4.319, 13.205], [6.475, 1.238, 7.626], [8.13, 7.886, 15.297], [3.366, 1.736, 6.397], [7.773, 1.135, 8.609], [0.888, 9.844, 7.698], [6.298, 6.408, 17.156], [8.456, 7.984, 7.276], [6.737, 3.186, 5.799], [6.421, 4.998, 17.986], [7.711, 0.169, 9.904], [1.851, 8.677, 5.514], [4.582, 3.245, 21.454], [4.542, 2.244, 25.288], [1.422, 8.925, 16.42], [7.905, 3.275, 21.658], [1.074, 8.954, 21.616], [2.791, 1.095, 25.712], [2.224, 6.935, 14.28], [8.037, 4.507, 20.03], [2.789, 10.161, 24.184], [6.294, 10.159, 24.182], [6.827, 8.477, 14.549], [4.542, 3.496, 23.706], [9.775, 4.647, 22.104], [6.294, 8.787, 25.652], [9.792, 8.786, 25.664], [8.053, 8.748, 23.701], [4.859, 7.013, 20.781], [2.79, 6.348, 25.713], [6.318, 9.577, 21.956], [4.542, 0.772, 23.897], [9.789, 4.906, 24.188], [8.041, 6.024, 23.893], [6.293, 1.094, 25.711], [1.157, 2.136, 19.76], [8.147, 8.948, 21.407], [4.541, 7.494, 25.284], [2.928, 6.023, 20.407], [1.034, 8.748, 23.701], [8.044, 3.498, 23.704], [8.634, 9.907, 19.71], [0.3, 0.484, 14.867], [8.702, 2.157, 18.264], [1.041, 0.775, 23.895], [2.788, 4.907, 24.191], [4.54, 6.021, 23.898], [1.075, 3.349, 21.477], [6.25, 4.749, 21.954], [6.293, 3.536, 25.659], [2.808, 2.193, 21.671], [8.044, 0.775, 23.892], [7.807, 7.029, 20.889], [1.053, 10.047, 19.93], [1.04, 3.497, 23.708], [2.787, 8.787, 25.652], [6.291, 6.346, 25.711], [8.044, 2.242, 25.286], [6.291, 4.908, 24.188], [9.613, 5.863, 20.446], [4.543, 8.746, 23.701], [1.03, 4.97, 20.213], [9.796, 9.908, 22.135], [2.83, 0.828, 20.053], [0.515, 6.392, 11.426], [9.53, 6.23, 18.5], [9.595, 2.214, 21.251], [8.043, 7.494, 25.284], [2.98, 0.495, 17.971], [9.787, 3.534, 25.662], [9.858, 1.091, 19.532], [6.325, 5.826, 20.031], [1.038, 7.495, 25.285], [2.826, 4.672, 22.031], [9.788, 6.342, 25.713], [9.792, 10.156, 24.186], [9.791, 1.091, 25.713], [1.039, 6.023, 23.897], [4.441, 8.771, 21.575], [2.382, 7.014, 18.762], [4.385, 2.11, 19.656], [1.51, 0.555, 16.601], [2.791, 3.537, 25.664], [1.041, 2.241, 25.29], [6.257, 7.422, 18.434], [0.483, 1.972, 12.982], [0.18, 5.381, 13.918], [10.293, 7.711, 20.722], [9.258, 3.324, 14.338], [2.568, 7.57, 21.619], [4.962, 6.658, 16.271], [9.382, 7.419, 14.361], [4.241, 9.75, 19.88], [5.934, 0.751, 16.732], [8.348, 0.828, 16.264], [6.311, 2.184, 21.536], [0.834, 8.854, 14.174], [4.167, 9.302, 15.283], [10.359, 0.286, 17.668], [2.815, 10.09, 22.018], [6.382, 8.508, 10.547], [4.795, 9.412, 17.626], [4.505, 4.678, 19.879], [5.111, 2.908, 17.659], [9.12, 4.333, 17.234], [2.105, 8.595, 11.831], [4.785, 7.473, 13.999], [10.34, 8.432, 18.23], [3.311, 4.084, 16.532], [7.628, 6.538, 16.18], [2.442, 6.348, 16.606], [3.122, 1.709, 15.498], [4.898, 0.649, 14.336], [0.369, 5.455, 16.128]]}, "structure_after_r2SCAN": {"cell_angstrom": [10.5, 10.5, 31.0], "elements": "O Si Si O O Si Si O O Si O O Si O O O O O Si O O O O O O O O O Si O O Si O O O Si Si O O O Si O O O Si O O Si O O Si Si Si O Si O O O O Si O O Si Si Si O Si Si O O O O Hf Hf O Hf Hf O O O Hf Hf O O O O O O O O O O Hf O O O Hf Hf Hf O O O O O O Hf O Hf O O O O O O O O O Hf Hf Hf O O O Hf O O O Hf O O Hf Hf Hf O O Hf O O Hf O O Hf O Hf O Pm Pm O O O O O O O Pm O Pm O O O Pm Pm O Pm Pm O Pm Pm O O Pm O Pm O", "tags": "100010111110100100110000101010101110111100001000010111000110101000100110121112112212122212122221121221112221121211222221211111121211212222111122111111111111111111111111111111", "positions_angstrom": [[10.368, 10.456, 10.142], [2.773, 7.508, 6.168], [5.548, 6.995, 6.972], [3.584, 1.217, 7.913], [4.287, 9.829, 12.28], [3.217, 6.475, 8.678], [9.848, 5.368, 10.71], [6.668, 3.8, 15.524], [2.897, 0.432, 10.272], [2.792, 10.268, 11.73], [7.593, 2.606, 9.308], [2.497, 7.604, 7.767], [6.825, 5.487, 11.564], [8.548, 8.969, 6.01], [0.393, 4.509, 6.746], [2.049, 0.696, 12.791], [6.854, 7.806, 7.484], [10.115, 5.268, 9.11], [4.232, 0.743, 9.34], [5.162, 9.962, 9.53], [9.142, 8.653, 8.58], [6.147, 5.694, 6.21], [2.276, 0.732, 5.78], [8.913, 0.657, 7.547], [-0.282, 4.179, 11.68], [10.33, 0.14, 5.403], [6.816, 1.986, 13.711], [8.212, 4.478, 7.454], [1.563, 7.5, 10.807], [4.796, 1.503, 5.63], [8.322, 5.888, 10.982], [2.027, 4.667, 6.7], [2.885, 6.713, 10.269], [1.102, 2.526, 15.444], [4.995, 2.102, 9.934], [0.05, 9.358, 9.001], [6.064, 3.233, 9.48], [8.157, 9.325, 15.747], [8.659, 9.462, 11.982], [1.73, 4.237, 13.762], [6.69, 4.342, 6.911], [7.545, 0.778, 5.287], [4.416, 7.71, 6.016], [2.776, 3.269, 6.29], [9.022, 10.721, 11.053], [5.593, 3.934, 8.053], [2.401, 5.958, 5.732], [9.656, 5.201, 7.562], [9.346, 6.672, 6.951], [9.164, 1.603, 11.746], [8.824, 0.057, 6.015], [7.3, 3.505, 14.042], [2.334, 3.521, 15.088], [0.892, 8.145, 9.554], [1.202, 10.078, 6.108], [2.55, 5.073, 8.188], [4.798, 6.534, 8.332], [5.967, 6.843, 11.662], [6.129, 4.402, 10.575], [6.364, 1.635, 6.044], [6.994, 4.723, 12.998], [6.475, 1.238, 7.626], [7.495, 8.19, 14.775], [3.366, 1.736, 6.397], [7.773, 1.135, 8.609], [0.888, 9.844, 7.698], [5.56, 6.809, 16.672], [8.456, 7.984, 7.276], [6.737, 3.186, 5.799], [5.804, 5.42, 17.496], [7.795, 0.144, 9.904], [1.851, 8.677, 5.514], [4.106, 3.777, 20.918], [4.057, 2.813, 24.759], [0.716, 9.029, 16.026], [7.445, 3.826, 21.131], [0.602, 9.522, 21.086], [2.306, 1.665, 25.183], [1.569, 7.245, 14.089], [7.56, 5.026, 19.455], [2.304, 10.731, 23.656], [5.809, 10.729, 23.654], [6.298, 8.823, 13.836], [4.056, 4.066, 23.177], [9.265, 5.196, 21.573], [5.809, 9.356, 25.124], [9.307, 9.355, 25.135], [7.567, 9.318, 23.172], [4.388, 7.589, 20.309], [2.304, 6.917, 25.184], [5.853, 10.13, 21.42], [4.057, 1.342, 23.368], [9.304, 5.476, 23.66], [7.556, 6.594, 23.364], [5.807, 1.664, 25.182], [0.709, 2.694, 19.2], [7.678, 9.486, 20.886], [4.056, 8.064, 24.756], [2.45, 6.597, 19.955], [0.548, 9.318, 23.172], [7.559, 4.068, 23.175], [8.186, 10.405, 19.154], [-0.356, 0.544, 14.435], [8.398, 2.657, 17.684], [0.555, 1.345, 23.367], [2.303, 5.477, 23.662], [4.055, 6.591, 23.369], [0.6, 3.908, 20.94], [5.803, 5.301, 21.436], [5.808, 4.106, 25.13], [2.338, 2.747, 21.112], [7.558, 1.345, 23.364], [7.303, 7.575, 20.36], [0.59, 10.58, 19.376], [0.555, 4.067, 23.18], [2.302, 9.357, 25.124], [5.806, 6.916, 25.183], [7.558, 2.812, 24.758], [5.806, 5.478, 23.659], [9.123, 6.416, 19.91], [4.057, 9.316, 23.172], [0.531, 5.519, 19.698], [9.321, 10.485, 21.597], [2.391, 1.403, 19.473], [0.366, 6.574, 11.416], [8.959, 6.806, 17.986], [9.124, 2.753, 20.694], [7.558, 8.064, 24.755], [2.563, 0.959, 17.358], [9.302, 4.104, 25.134], [9.47, 1.605, 19.018], [5.799, 6.348, 19.56], [0.553, 8.065, 24.756], [2.296, 5.219, 21.533], [9.303, 6.912, 25.184], [9.306, 10.726, 23.658], [9.306, 1.661, 25.185], [0.554, 6.592, 23.368], [3.956, 9.346, 21.071], [1.858, 7.564, 18.333], [3.944, 2.654, 19.098], [1.103, 0.536, 16.033], [2.306, 4.106, 25.135], [0.555, 2.811, 24.762], [5.582, 7.876, 17.904], [0.279, 2.311, 13.064], [-0.225, 5.554, 13.733], [9.789, 8.264, 20.222], [8.92, 3.476, 14.348], [2.095, 8.145, 21.156], [4.207, 7.018, 15.814], [8.733, 7.437, 13.995], [3.768, 10.314, 19.373], [5.698, 0.98, 16.313], [8.098, 1.221, 15.779], [5.846, 2.742, 21.021], [-0.099, 8.968, 13.733], [3.486, 9.755, 15.105], [9.996, 0.721, 17.136], [2.323, 10.67, 21.485], [6.371, 8.994, 11.271], [4.367, 9.872, 17.245], [3.993, 5.255, 19.462], [4.753, 3.257, 17.016], [8.358, 4.846, 16.881], [2.01, 8.725, 11.82], [3.745, 7.988, 13.792], [9.742, 8.937, 17.816], [2.869, 4.477, 16.277], [6.867, 6.954, 15.701], [1.74, 6.577, 16.352], [3.654, 2.583, 14.858], [4.799, 0.906, 14.084], [-0.183, 5.507, 15.923]]}, "notes_on_the_results": {"known_limit": "Where our DFT code holds a lanthanide's 4f shell in the core, it uses pslibrary's PAW files with an added f projector. That projector was set by agreement with VASP, so a repeat in VASP isn't wholly independent. "}, "run_times": ["melt and quench of 2 cells with the learned potential PET-MAD, 64 runs (174 atoms): 4,081 to 6,000 s each on 4 vCPUs (AMD EPYC).", "r²SCAN relaxation in our DFT code, 128 runs (174 atoms): 169 to 997 s each on 16 vCPUs (AMD EPYC, Intel Xeon).", "HSE06 single point in our DFT code, 4 runs (174 atoms): 548 to 1,548 s each on 16 vCPUs (AMD EPYC, Intel Xeon)."]}